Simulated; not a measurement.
{"formula": "Ba5InSe6", "space_group": "C2/m", "property": "refractive index and optical absorption", "method": {"name": "r²SCAN+rVV10 by independent particles, moved to HSE06's gap, without excitons, local fields, phonons or spin–orbit coupling", "program": "dft", "known_error": "We have no test on magnets, and in our tests on 54 other crystals with direct gaps over 1.2 eV, it missed the refractive index measured below the gap by 3% on average."}, "notes": ["In a magnet one shift for all transitions is crude, and those within an ion's own shell, which colour many such crystals, are missing.", "Spin–orbit coupling, which is left out, may change the gap and this spectrum.", "The onsets share the error of HSE06's gap. We have no test on such magnets, and in our tests on 44 magnetic insulators of 3d metals HSE06 missed the measured gap by 0.7 eV on average.", "The remaining notes are on the crystal's structure and ground state.", "r²SCAN+rVV10 can choose the wrong magnetic order, or give one to a crystal that really has none."], "caution": "The crystal's structure or ground state is in some doubt; see the notes after the results.", "values": {"refractive_index_at_long_wavelengths": 2.76, "electronic_permittivity": 7.63, "refractive_index_at_589_nm": 2.56, "refractive_index_at_589_nm_by_polarisation": {"at 24° from a": 2.45, "along b": 2.62, "at 44° from c": 2.63}, "birefringence_at_long_wavelengths": 0.461, "birefringence_at_589_nm": 0.18, "abbe_number": null, "onset_of_direct_absorption_at_1_per_μm_eV": 0.64, "onset_above_band_gap_eV": 0.06, "onset_of_direct_absorption_at_10_per_μm_eV": 0.65, "direct_absorption_at_589_nm_per_μm": 9.8, "efficiency_of_an_ideal_solar_cell_0.5_μm_thick_by_direct_absorption_percent": 7.8}, "structure": {"cell": {"a": 7.974, "b": 13.807, "c": 7.969, "beta": 109.51}, "sites": [["Ba", "2a", 0, 0, 0], ["Ba", "4g", 0, 0.3332, 0], ["Ba", "4h", 0, 0.1665, 0.5], ["In", "2d", 0, 0.5, 0.5], ["Se", "4i", 0.2606, 0, 0.7427], ["Se", "8j", 0.2411, 0.3397, 0.7425]], "relaxed_in": "r²SCAN+rVV10", "starting_structure": "a calculated one from the Alexandria database"}, "ground_state": {"method": "r²SCAN+rVV10", "program": "dft", "energy_above_hull_meV_per_atom": 99, "magnetic_order": "antiferromagnetic"}, "notes_on_the_results": {"notes": ["Every transition is moved up by 0.31 eV, which makes the least direct gap 0.64 eV, as in HSE06. The band gap in HSE06 is 0.59 eV, and without phonons nothing is absorbed between the two.", "The transition across r²SCAN+rVV10's least direct gap is weak: its Kane energy 2|p|²/m is 0.24 eV, as a mean over polarisations. No transition at that point up to 3.0 eV higher has a mean Kane energy of 1 eV. But absorption is strong just above that gap, so the transition across the least direct gap doesn't describe the edge.", "Up to 8 eV, the mean ε₂, smoothed by 0.1 eV, has peaks of 2.3 at 2.1 eV and 8.2 at 5.5 eV.", "Light of 589 nm lies above the direct gap, so the index there is the real part of a complex one, which we haven't tested and which can change fast with the wavelength. The mean index doesn't rise from 656 nm to 486, where it is 2.78 and 2.57, so it has no Abbe number.", "Sunlight (AM1.5G) offers 63.0 mA/cm² above the band gap of 0.59 eV, of which a film 500 nm thick on a mirror, with no reflection at its front, absorbs 28.4 by direct transitions. With only the radiative loss of a perfect absorber with that gap, a film's efficiency would be 7.8%.", "The remaining notes are on the crystal's structure and ground state.", "In r²SCAN+rVV10, a gap as narrow as this crystal's is often half the real one, or less."]}, "run_times": {"this_property": ["HSE06 single point with band energies, 4 runs (24 atoms, 12 k-points, spin-polarised): from 1.9 min (bands at 7 k-points) to 4.1 min (bands at 12 k-points) on 32 vCPUs (Intel Xeon), summing to 10 min.", "r²SCAN+rVV10 single point with independent-particle optics (24 atoms, 135 k-points, 350 bands, k·p interpolation between the k-points, spin-polarised): 7.0 min on 16 vCPUs (Intel Xeon).", "r²SCAN+rVV10 single point with independent-particle optics (24 atoms, 135 k-points, 1 k-point for the optics, 82 empty bands, spin-polarised): 14 min on 16 vCPUs (Intel Xeon).", "Together these used 11 vCPU-hours."]}}